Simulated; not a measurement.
{"formula": "Li5La5Si4N12", "space_group": "P-4b2", "property": "point defect", "of": {"defect": "Li on La's site", "site": ["La", "2d", 0, 0.5, 0.5]}, "method": {"name": "HSE06 supercell at one k-point, with the atoms held where r²SCAN left them after a search in PBEsol, and corrected for its size", "program": "VASP 6.6.1, with our DFT code for the band gap and the permittivities, and pydefect 0.10.1 for the correction"}, "notes": ["Each charge's spin was chosen at a k-point that splits degenerate levels, and in PBEsol unless another came close there, so a higher one may be the true one. Only the nearest neighbours are listed, so longer bonds may be left out.", "The remaining notes are on the crystal's structure and ground state.", "The gap in r²SCAN is typically 20 to 30% too narrow, by our tests."], "caution": "Some of these results are doubtful; see the notes after them.", "values": {"host_band_gap_eV": 3.54, "stable_charges": [2, 1, -1, -2], "transition_levels": [{"charges": "+2/+1", "above_valence_band_eV": 0.5, "below_conduction_band_eV": 3.04}, {"charges": "+1/-1", "above_valence_band_eV": 0.72, "below_conduction_band_eV": 2.82}, {"charges": "-1/-2", "above_valence_band_eV": 0.89, "below_conduction_band_eV": 2.65}]}, "structure": {"cell": {"a": 11.043, "c": 5.586}, "sites": [["Li", "2c", 0, 0.5, 0], ["Li", "8i", 0.1153, 0.293, 0.1443], ["La", "2d", 0, 0.5, 0.5], ["La", "8i", 0.1178, 0.8773, 0.2672], ["Si", "8i", 0.1105, 0.7323, 0.7628], ["N", "4g", 0.2128, 0.7128, 0], ["N", "4h", 0.1722, 0.6722, 0.5], ["N", "8i", 0.0301, 0.3325, 0.8051], ["N", "8i", 0.1062, 0.8909, 0.734]], "relaxed_in": "r²SCAN", "starting_structure": "a calculated one from the Materials Project"}, "ground_state": {"method": "r²SCAN", "program": "our DFT code", "energy_above_hull_meV_per_atom": 0, "magnetic_order": "none"}, "notes_on_the_results": {"notes": ["Charges from +4 to −2 were calculated, in a supercell of 104 atoms whose images lie 11.2 Å apart. There, at one mean-value k-point, away from Γ, VASP relaxed 27 defect structures with PBEsol, and then, with r²SCAN, the best at each charge that the defect held. A relaxation stops, often at its first step in the second functional, once it is predicted to gain under 4 meV more in the first or 8 meV in the second, and that gain is counted. One that runs out of steps may have up to 50 meV left. The size correction (after Kumagai and Oba) uses a static permittivity of 17.3 to 18.5 by axis. Of two sites it is on the one that is lowest at a charge of −2, by 0.26 eV in PBEsol. Its other charges were started only there, and on another site its levels may differ.", "VASP then ran HSE06 on seven of the defect's structures and on the perfect cell, with the atoms held. Those are the states that were stable in r²SCAN or might become so, and the hybrid hasn't tested any other charge. The valence-band top is the perfect cell's highest level, moved by r²SCAN's step from its k-point to the true top, and the gap of 3.5 eV is HSE06's by our DFT code.", "As the Fermi level rises through the gap, the defect's charge goes from +2 to +1, then −1, then −2. (+2/+1) lies 0.50 eV above the valence-band top and 3.04 eV below the conduction-band bottom. (+1/−1) lies 0.72 eV above the valence-band top and 2.82 eV below the conduction-band bottom. It takes more than one electron at once (negative U), and there the charge 0 lies 0.16 eV higher. (−1/−2) lies 0.89 eV above the valence-band top and 2.65 eV below the conduction-band bottom.", "Counting from the valence-band top, the study from r²SCAN's energies, in the same gap, has (+3/+2) at 0.21 eV; (+2/0) at 0.50 eV; (0/−1) at 0.87 eV; (−1/−2) at 1.05 eV. Not all of that study's levels are settled.", "At a charge of −2, it has 3 N at 2.06 to 2.73 Å and 2 Li at 2.68 to 2.72 Å, where La had 6 N at 2.54 to 2.69 Å and 2 Li at 2.79 Å (of which 3 N are now 2.99 to 3.30 Å away), and lies 0.9 Å off the site, and one Li atom has moved 1.7 Å towards the defect's site. At a charge of −1, with one unpaired electron and 75% of the atoms' spin on two N, it has 3 N at 2.07 to 2.72 Å and 2 Li at 2.65 to 2.73 Å, where La had 6 N at 2.54 to 2.69 Å and 2 Li at 2.79 Å (of which 3 N are now 2.83 to 3.31 Å away), and lies 0.9 Å off the site, and one Li atom has moved 1.8 Å towards the defect's site. At a charge of +1, with one unpaired electron and 88% of the atoms' spin on two N, it has 4 N at 2.17 to 2.61 Å and 2 Li at 2.66 Å, where La had 6 N at 2.54 to 2.69 Å and 2 Li at 2.79 Å (of which 2 N are now 2.78 to 3.01 Å away), and lies 0.6 Å off the site, and one N atom has moved 1.4 Å towards the defect's site, and two N have formed a bond of 1.45 Å. At a charge of +2, with two unpaired electrons and 75% of the atoms' spin on three N, it has 4 N at 2.16 to 2.46 Å and 2 Li at 2.63 to 2.66 Å, where La had 6 N at 2.54 to 2.69 Å and 2 Li at 2.79 Å (of which 2 N are now 2.74 to 2.93 Å away), and lies 0.6 Å off the site, and one N atom has moved 1.4 Å towards the defect's site, and two N have formed a bond of 1.45 Å.", "At a charge of +3, HSE06 leaves a force of 0.8 eV/Å, net of any in the perfect cell, on an atom of a localised state that misses being stable by 0.03 eV, so that state might gain up to some tenths of an eV by relaxing.", "Much of the conduction-band bottom lies on La, whose 4f levels r²SCAN misplaces, so the defect's levels are less sure than usual.", "HSE06 often makes so wide a gap too narrow, by a few tenths of an eV or, in the widest, by over 2 eV, so levels may lie further from one edge or both than is given, and one just inside the true gap may be missed."], "on_the_method": {"known_error": "This sort of defect wasn't checked systematically, but donors' levels deeper than 0.1 eV were 0.3 eV from measured ones on average, and anion vacancies' 0.5 eV."}}, "run_times": {"this_property": ["Our DFT code, r²SCAN single point (52 atoms, 12 k-points): 20 s on 4 vCPUs (Intel Xeon).", "Our DFT code, HSE06 single point with band energies (52 atoms, 12 k-points, bands at 2 k-points): 3.7 min on 32 vCPUs (Intel Xeon).", "Our DFT code, r²SCAN single point with band energies (52 atoms, 32 k-points, bands at 4 k-points): 20 s on 16 vCPUs (Intel Xeon).", "Our DFT code, r²SCAN DFPT Γ-point phonons, permittivity and Born charges with their ground state (52 atoms, 24 k-points, further k-points of its own for the field's response): 1.8 min on 16 vCPUs (AMD EPYC).", "pydefect, finite-size charge corrections, 47 runs: 1 to 8 s each on 4 vCPUs, summing to 2.3 min.", "Its runs, timed or not, include those on the perfect crystal, and the semilocal search for the defect's structures."]}}